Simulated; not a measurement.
{"formula": "SrRuTaO6", "space_group": "P312", "property": "electric field gradients and quadrupole couplings", "method": {"name": "r²SCAN", "program": "dft", "known_error": "In our tests on 74 crystals, none a known magnet or with a U, 83 quadrupole couplings lay typically 10% from the measured ones, but small ones can be far off, and in four salts with nearly degenerate d orbitals Fe's Mössbauer splittings were mostly 1.6 to 3 times too large."}, "notes": ["The gradients are for atoms at rest. Vzz is the tensor's principal value of largest size. A coupling is the size of eQVzz/h, for the isotope's tabulated quadrupole moment Q (Stone, IAEA, INDC(NDS)-0833, 2021).", "Spin–orbit coupling is left out, which can move the gradients at and beside Ta. In our tests it moved some heavy elements' by next to nothing, and Bi's in Bi₂Se₃ by over half.", "The gradients are those of the magnetic state, whose order, uneven filling of the orbitals or slight distortion can give a site a gradient or an asymmetry that the structure's symmetry forbids. Where it makes a site's atoms differ, the largest is given. An NQR line leaves out the hyperfine field of that order, which would split it.", "The remaining notes are on the crystal's structure and ground state.", "The magnetic orders were compared without spin–orbit coupling, which is strong on Ru, and can change which is lowest.", "r²SCAN can choose the wrong magnetic order, or give one to a crystal that really has none."], "caution": "The crystal's structure or ground state is in some doubt; see the notes after the results.", "structure": {"cell": {"a": 5.239, "c": 5.355}, "sites": [["Sr", "1a", 0, 0, 0], ["Ru", "1d", "1/3", "2/3", 0.5], ["Ta", "1f", "2/3", "1/3", 0.5], ["O", "6l", 0.0046, 0.3794, 0.297]], "relaxed_in": "r²SCAN", "starting_structure": "a calculated one from the Alexandria database"}, "values": {"sites": {"Sr": {"Vzz_1e21_V_per_m2": -3.53, "asymmetry": 0.01, "isotope": "87Sr", "quadrupole_coupling_size_MHz": 26.0, "highest_NQR_line_MHz": 4.34}, "Ru": {"Vzz_1e21_V_per_m2": -0.164, "asymmetry": 0.62, "isotope": "101Ru", "quadrupole_coupling_size_MHz": 1.82, "highest_NQR_line_MHz": 0.513}, "Ta": {"Vzz_1e21_V_per_m2": 9.2, "asymmetry": 0.01, "isotope": "181Ta", "quadrupole_coupling_size_MHz": 705, "highest_NQR_line_MHz": 151}, "O": {"Vzz_1e21_V_per_m2": 5.78, "asymmetry": 0.23, "Vzz_axis": "towards a neighbouring Ru", "isotope": "17O", "quadrupole_coupling_size_MHz": 3.58, "highest_NQR_line_MHz": 1.06}}}, "ground_state": {"method": "r²SCAN", "program": "dft", "energy_above_hull_meV_per_atom": 51, "magnetic_order": "antiferromagnetic"}, "notes_on_the_results": {"notes": ["By Löwdin's projections, O's p orbital along the axis of Vzz holds 1.55 electrons, and the two across it 1.68 each on average. These counts move charge from anions to cations, so they compare only between sites with like neighbours, and to about 0.03 electron. In our tests an imbalance of under 0.2 electron followed the gradient poorly.", "The remaining notes are on the crystal's structure and ground state.", "A non-collinear magnetic order, of which none was calculated, is likely to be lower.", "Without a U, the gap in r²SCAN of a compound with moments on an open d shell can be several times too narrow."]}, "run_times": {"this_property": ["r²SCAN single point with electric field gradients (18 atoms, 192 k-points, spin-polarised): 22 s on 16 vCPUs (AMD EPYC).", "r²SCAN single point (18 atoms, 192 k-points, spin-polarised): 39 s on 16 vCPUs (AMD EPYC).", "Together these used 16 vCPU-minutes."]}}